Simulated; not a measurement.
{"formula": "Y7In3N2", "space_group": "Cmmm", "property": "surface energy and work function", "of": {"face": "(0 0 1)", "terminations": ["Y2In3, with Y5N2 at 2.36 Å beneath it as cut", "Y5N2, with Y2In3 at 2.36 Å beneath it as cut"]}, "method": {"name": "r²SCAN on a slab", "program": "dft", "known_error": "In our r²SCAN tests, work functions were 0.2 eV too low on average and up to 0.7 (37 faces of 16 crystals), and five elements' mean surface energies within 21% of measurement; compounds' are untested."}, "notes": ["The surface stress is rough: in our test on one face of a metal, it went from 0.8 to 1.9 N/m with the mesh and the thickness.", "The cut breaks 20.3 Y–In (3.25 to 3.52 Å), 13.6 Y–Y (3.34 to 3.43 Å) and 3.4 Y–N (2.36 Å) bonds per nm², for the two new faces together.", "The slab's two sides differ, so its energy and stress are their means, and any pair of numbers is in the order of the terminations.", "The slab is bare and stoichiometric. A learned potential (PET-OMat) chose its cut and starting positions, from which r²SCAN relaxed it, with its middle held. A reconstruction may have been missed, and no other thickness was tried."], "values": {"mean_surface_energy_J_per_m2": 1.21, "work_function_eV": [3.2, 3.27], "mean_tensile_surface_stress_averaged_over_directions_N_per_m": 1.6, "outer_atoms_move_out_from_slab_middle_A": [{"Y": 0.04, "In": {"least": -0.31, "greatest": -0.14}}, {"Y": {"least": -0.24, "greatest": 0.21}, "N": -0.02}]}, "structure": {"cell": {"a": 4.84, "b": 24.372, "c": 4.721}, "sites": [["Y", "2a", 0, 0, 0], ["Y", "4i", 0, 0.1992, 0], ["Y", "4i", 0, 0.398, 0], ["Y", "4j", 0, 0.0969, 0.5], ["In", "2c", 0.5, 0, 0.5], ["In", "4j", 0, 0.3065, 0.5], ["N", "4i", 0, 0.099, 0]], "relaxed_in": "r²SCAN", "starting_structure": "a calculated one from the Alexandria database", "slab": {"atoms": 36, "thickness_A": 14.2, "surface_cell": {"a": 4.84, "b": 12.42, "gamma": 78.8}}}, "ground_state": {"method": "r²SCAN", "program": "dft", "energy_above_hull_meV_per_atom": 39, "magnetic_order": "none"}, "run_times": {"this_property": ["The learned potential PET-OMat, first guess at the structure, which DFT may not use (12 atoms): 8 s on 4 vCPUs (Intel Xeon).", "The learned potential PET-OMat, screening and relaxations of candidate slabs, 3 runs (at most 112 atoms): from 36 s (1 face) to 3.8 min (15 faces) on 16 vCPUs (AMD EPYC), summing to 5.5 min.", "r²SCAN relaxation in a fixed cell, 5 runs (cell with vacuum): from 9 s (12 atoms, 64 k-points, 4 steps) to 6.0 min (72 atoms, 12 k-points, 6 steps) on 16 vCPUs, summing to 13 min.", "r²SCAN single point (12 atoms, 144 k-points, cell with vacuum): 36 s on 4 vCPUs (Intel Xeon Platinum 8488C).", "r²SCAN single point, 9 runs: from 41 s (12 atoms, 864 k-points) to 3.5 min (72 atoms, 36 k-points, cell with vacuum) on 16 vCPUs, summing to 15 min.", "Together these used 9.1 vCPU-hours.", "These runs were for 5 cuts of its faces together."]}}